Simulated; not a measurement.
{"formula": "Cu2AsSe3", "space_group": "Fdd2", "property": "plasma frequency and Fermi velocity", "method": {"name": "r²SCAN", "program": "The DFT code and BoltzTraP2 26.3.1", "known_error": "In our tests on 28 metals, its plasma frequencies missed the measured ones by 13% in the median and were mostly too high, most of all in the magnets Fe and FeSn, at 1.7 and 2.6 times the measured."}, "notes": ["BoltzTraP2 interpolated the bands from 202 irreducible k-points. The sums over the Fermi surface are at 300 K, without spin–orbit coupling. The plasma frequency is Drude's, unscreened. All electrons are taken to have one mean free path λ, which isn't calculated. Correlations that make electrons heavier are left out."], "structure": {"cell": {"a": 7.618, "b": 26.387, "c": 10.652}, "sites": [["Cu", "8a", 0, 0, 0], ["Cu", "8a", 0, 0, 0.4928], ["Cu", "16b", 0.0091, 0.1613, 0.995], ["As", "16b", 0.008, 0.3232, 0.9796], ["Se", "16b", -0.0028, 0.0724, 0.3633], ["Se", "16b", -0.0034, 0.4203, 0.386], ["Se", "16b", 0.0054, 0.2398, 0.8765]], "relaxed_in": "r²SCAN", "starting_structure": "a calculated one from the Alexandria database"}, "values": {"plasma_frequency_eV": 1.65, "rms_fermi_velocity_1e5_m_per_s": 1.94, "resistivity_times_mean_free_path_1e-16_ohm_m2": 40.5, "lowest_plasma_frequency_eV": 1.1, "highest_plasma_frequency_eV": 2.07, "resistivity_times_mean_free_path_along_best_axis_1e-16_ohm_m2": 29.2, "resistivity_times_mean_free_path_along_worst_axis_1e-16_ohm_m2": 69.7}, "ground_state": {"method": "r²SCAN", "program": "dft", "energy_above_hull_meV_per_atom": 60, "magnetic_order": "none"}, "notes_on_the_results": {"notes": ["The plasma frequency is 2.07 eV along a, 1.63 along c and 1.10 along b, with a root mean square of 1.65. On their own k-mesh, these sums have 0.62 states per eV and atom at the Fermi level.", "The resistivity times λ is 29.2 × 10⁻¹⁶ Ω m² along a, 39.3 along c and 69.7 along b, with a harmonic mean of 40.5."]}, "run_times": {"this_property": ["r²SCAN single point with band energies, 5 runs (24 atoms, 96 k-points): from 42 s (bands at 32 k-points) to 3.7 min (bands at 320 k-points) on 16 vCPUs, summing to 9.2 min.", "BoltzTraP2, band interpolation and Boltzmann transport, 3 runs (24 atoms, 8 bands): from 2 s (32 irreducible k-points) to 4 s (202 irreducible k-points) on 4 vCPUs (AMD EPYC), summing to 8 s.", "Together these used 2.5 vCPU-hours."]}}